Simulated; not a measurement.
{"fragment": "AlF2", "formula": "AlF2", "covered_by": "C*, 12 in the cell, or 8.6 a nm²", "face": "Al₃Ta(110)", "about": "Part of a network of reactions for the thermal atomic layer deposition of Al3Ta on itself. The slab was cut from the crystal at rev-vdW-DF2's lattice (a = 3.846, c = 8.550 Å), and is 8.1 Å thick, with its lowest 57% of atoms held and Al outermost. In rev-vdW-DF2 it had the lowest surface energy of 23 endings of 9 low-index faces that aren't polar, each in its smallest cell, at chemical potentials midway between those of the film's equilibria with its two neighbouring solids. In rev-vdW-DF2's tests of this slab with Cl, CO and an adatom, a finer k-mesh than the energies' moved an energy of adsorption by up to 0.01 eV (0.7%), a wider cell (where the site was the same) by 0.01 eV (0.6%), and more held layers by 0.04 eV (2.3%), where the percentages are of those energies' mean size.", "method": "Plane-wave PAW DFT in our DFT code. rev-vdW-DF2 made the structures and vibrations, from starts that learned potentials proposed, and r²SCAN+rVV10, optB88-vdW and RPBE are single points on those structures. optB88-vdW is close kin to rev-vdW-DF2, so their agreement shows little. RPBE has no dispersion, so it binds large fragments too weakly, to the slab and to each other. A star marks what is adsorbed. Energies are electronic, with no zero-point energy unless they say so. PET-MAD ran with D3 dispersion. The slab is Al66Ta18, with its lowest 48 atoms held, in a cell of 1.40 nm² by 25 Å, with a dipole correction. Its k-mesh is 2×2 shifted for structures and 3×3 for energies, which are extrapolated from a Gaussian smearing of 0.2 eV. Each energy had a search for lower electronic states. rev-vdW-DF2's also tested for a magnet, and the other methods have spin only where it found one. In a bond or a structure the slab's atoms are marked (s) and the layer's (l), and z is from the slab's highest atom under the layer alone. Atoms count as bonded within 1.22 times the sum of their covalent radii plus 0.1 Å, and hollows of different stacking aren't told apart. Wavenumbers are with the slab held still, so by the reduced mass the stretch of a bond to one of its atoms is too low, by up to about half where that atom is much the lighter. The layer is held still too, so the stretch of a heavy atom's bond to one of its light atoms can be several times too low. The layer's copies are spectators, and whatever the equation names is added to them. Every structure has that same count, which stay whole on the slab but are arranged anew, and its energy is taken against the layer alone, as its own search arranged it, which needn't be the lowest way. What is added can squeeze the spectators into the rest of a small cell, which can cost more than on a wide face at this coverage. Only a metal atom that is added, bare or in a complex, may bond to spectators, and not if one of its ligands is their like. Any other bond to one counts as another species, and so as another step. Whether such a layer would form, or last at a process's temperature, isn't tested here.", "the_layer_alone_in_rev-vdW-DF2": {"copies_by_their_bonds": {"C to 4 Al and 1 Ta": 6, "C to 3 Al and 1 Ta": 3, "C to 4 Al and 2 Ta": 1, "C to 5 Al and 2 Ta": 1, "C to 5 Al and 1 Ta": 1}, "copies_under_a_slab_atom": 8, "it_rebuilds_the_face": "It moves atoms of the slab by up to about 1.7 Å."}, "known_errors": ["Against 9 binding energies of H, O and small molecules on Ru, Rh and Ir, derived from measurements, the mean absolute error was 0.33 eV (29% of the mean size) in rev-vdW-DF2, 0.49 (43%) in r²SCAN+rVV10, 0.33 (29%) in optB88-vdW and 0.29 (25%) in RPBE. In rev-vdW-DF2, all of them were too strong. RPBE's error is mostly that of NH₃ and two alkanes, which it binds too weakly or not at all. In rev-vdW-DF2, 7 differences between them of over 0.2 eV (0.61 on average) were 25% off, and 100% had the right sign. So rev-vdW-DF2 missed our pass mark (0.2 eV and 25%, with differences under 50% off and 85% right in sign). Trends between faces are barely tested. No measured case had a halogen, a precursor or a large ligand, or was on Mo or a compound.", "In all 26 whole reactions that were checked against tabulated enthalpies (of metal halides, carbonyls and RuO₄), all four methods put the way from the gaseous precursor to the film too far uphill, by a mean 1.6 to 1.9 eV a molecule (47% to 57% of the mean size). Their spread doesn't show this error, and how it's shared among the steps is unknown.", "That check is of clean faces. Among spectators only two values were checked, water's binding among O on Ru and CO's barrier to burning among O on Rh (with 0.44 of a layer, against the measured 0.5), and the mean absolute error was 0.18 eV (20% of the mean size) in rev-vdW-DF2, 0.33 (37%) in r²SCAN+rVV10, 0.18 (21%) in optB88-vdW and 0.27 (30%) in RPBE. These are too few for a pass.", "A lower arrangement may exist. A fragment that is no step's reactant has seldom had such a start.", "Of 161 random states and tops on covered faces, a search twice as long from another seed found one lower by over 0.1 eV for 29 (18%), by 1.12 eV at most, and only a higher one for 25. It found one for 1 of the 2 that had none.", "In 14 random cases with no spin in the narrower cells, VASP's r²SCAN+rVV10 gave the saddles' heights over their two ends within 0.008 eV of this program's on average (1.0% of their mean size), and 0.04 eV at worst."], "search": "The learned potential PET-MAD relaxed 124 starts, and then 128 changes to the lowest. Some were set aside, as two spectators came within bonding distance (61 starts); one of the slab's atoms left its site (4 starts); it broke up (1 start). Another learned potential relaxed the lowest again. DFT relaxed 4 of the proposed structures.", "reaction": "Al(solid) + 2 HF(g) → AlF2* + H2(g)", "its_energy_eV": {"covered": {"rev-vdW-DF2": -4.54, "r²SCAN+rVV10": -4.94, "optB88-vdW": -4.81, "RPBE": -3.84, "range": "1.10 eV, 24% of their mean size (0.40 eV without RPBE)", "signs": "agree"}, "clean": {"rev-vdW-DF2": -3.61, "r²SCAN+rVV10": -3.81, "optB88-vdW": -3.85, "RPBE": -3.12}}, "rise_from_the_clean_face_eV": {"rev-vdW-DF2": -0.92, "r²SCAN+rVV10": -1.13, "optB88-vdW": -0.96, "RPBE": -0.72, "range": "0.41 eV, 44% of their mean size (0.21 eV without RPBE)", "signs": "agree"}, "in_rev-vdW-DF2": {"bonded": "Al to 4 Al and 1 Ta; F to 1 Al (×2); Al to a spectator's C", "bonded_on_the_clean_face": "Al to 4 Al and 1 Ta; F to 1 Al", "bonds_to_the_slab_Å": {"Al1–Al(s)": [2.68, 2.83, 2.87, 2.93], "Al1–Ta(s)": [2.68], "F2–Al(s)": [1.9], "F3–Al(s)": [1.86]}, "own_bonds_Å": {"Al1–F2": 1.87, "Al1–F3": 1.87}, "bader_charge_e": "not given, as its basins were doubtful", "work_function_eV": {"the_layer_alone": 4.2, "with_it": 4.18}, "to_the_nearest_spectators_Å": ["Al1–C(l) 2.07", "F3–C(l) 3.14", "F3–C(l) 3.39"], "structure_Å": "Al1 0.00 0.00 -0.02; F2 1.71 -0.34 0.66; F3 -0.58 -1.48 0.97; Ta(s) -1.13 0.49 -2.40; Al(s) 1.52 0.53 -2.46; Al(s) -0.43 -2.60 -0.51; Al(s) 2.42 -1.18 -0.88; Al(s) 0.08 2.69 -1.00; C(l) 0.48 -1.20 -1.63; C(l) -2.23 -3.10 -1.15; C(l) 0.48 -4.32 -0.56"}, "doubts": ["Some of these results are doubtful; see the notes after them."], "notes_on_the_results": {"doubts": ["AlF2*, with the layer, moves an atom of the slab by about 2.2 Å, so it doesn't simply lie on the face as that was cut."]}, "run_times": ["a search for a fragment's layers with the learned potential PET-MAD (102 atoms): 2,537 s on 16 vCPUs (AMD EPYC).", "anneals by molecular dynamics, and relaxations with a learned potential, and not DFT (96 atoms): 113 s on one shared H100.", "relaxations with a learned potential, and not DFT, 2 runs (96 to 99 atoms): 1 to 2 s each on one shared H100.", "rev-vdW-DF2 relaxation of a slab in our DFT code, 9 runs (96 to 99 atoms): 102 to 319 s each on 16 vCPUs (AMD EPYC, Intel Xeon).", "rev-vdW-DF2 single point on a slab in our DFT code, with a search for lower electronic states, 6 runs (96 to 99 atoms): 87 to 1,272 s each on 16 vCPUs (AMD EPYC, Intel Xeon).", "a search for a fragment's poses with the learned potential PET-MAD (87 atoms): 340 s on 16 vCPUs (AMD EPYC).", "a search for a fragment's poses among spectators with the learned potential PET-MAD (99 atoms): 1,500 s on 16 vCPUs (Intel Xeon).", "r²SCAN+rVV10 single point on a slab in our DFT code, with a search for lower electronic states, 3 runs (96 to 99 atoms): 124 to 160 s each on 16 vCPUs (AMD EPYC).", "optB88-vdW single point on a slab in our DFT code, with a search for lower electronic states, 3 runs (96 to 99 atoms): 75 to 147 s each on 16 vCPUs (AMD EPYC, Intel Xeon).", "RPBE single point on a slab in our DFT code, with a search for lower electronic states, 3 runs (96 to 99 atoms): 42 to 140 s each on 16 vCPUs (AMD EPYC, Intel Xeon).", "rev-vdW-DF2 force constants of an adsorbate by finite differences in our DFT code (99 atoms): 248 s on 16 vCPUs (AMD EPYC)."]}